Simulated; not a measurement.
{"formula": "FeAs2O6", "space_group": "C2/m", "property": "lattice thermal conductivity", "of": {"temperature_K": 600}, "method": {"name": "the phonons' Boltzmann equation with three-phonon, four-phonon and isotope scattering but none by spins, and wave-like tunnelling between branches, on forces from r²SCAN+U", "program": "The DFT code, phono3py 4.13 and FourPhonon 1.3, with our own scripts for the force constants", "known_error": "In our test of r²SCAN near 300 K on 44 crystals that are bonded in three dimensions, it lay typically 13% above single crystals' measured values and 50% above polycrystals', and one in ten was off by a factor of 2. None of those was a metal or a magnet, or held hydrogen."}, "notes": ["The crystal is taken as perfectly ordered, and any mixing of its elements on one kind of site, as in a solid solution, would usually lower the conductivity, and greatly if their masses differ widely.", "The conductivity is a mean over directions, for the perfect lattice as it is at 0 K, whether or not that survives to this temperature.", "The force constants were fitted to the forces in 78 randomly displaced supercells, with Born charges found by perturbation theory with PBEsol+U, on the crystal as relaxed in that, with a U of 3.5 eV on Fe.", "The forces are those of the antiferromagnetic state that was calculated, at 0 K. Heat that the spins carry is left out, and so is their scattering of phonons. That scattering would lower the lattice's part, above all where the spins are disordered. In our test at 300 K, MnF₂, MnO and MnTe, and NiO and Fe₂O₃ with a U, came out at 0.7 to 1.4 times their measured conductivities, but Cr₂O₃ at 3.4 times.", "The strongest bonds set the cubic forces' share, which says little of a loosely held atom.", "The carriers' medians are weighted by the heat that each mode carries, and that of the free path needn't be the product of the other two. These medians follow whichever modes still carry the heat, so more scattering can raise them.", "The carriers' speed along a direction is only its part that way, and the figures that name no direction are of the mean.", "Branches are counted from the lowest at each wavevector.", "The phonons' mesh has 1,210 wavevectors, and a listed mode's share of the heat is that of all its equivalent wavevectors together. The modes nearest Γ also stand for the longer waves that the mesh misses, so their shares, and those of the lowest frequencies, depend on the mesh.", "Tunnelling between branches is in the conductivity, and is left out of the shares of the heat and of the medians.", "An element's sites are numbered in the order in which the structure lists them.", "The heat capacity and the diffusivity too are the vibrations' alone.", "Wavevectors q are in the reciprocal axes of the conventional cell.", "The remaining notes are on the crystal's structure and ground state.", "In our tests on oxides, the gap in r²SCAN with a U missed measured ones by 0.5 eV on average, and was about as often too wide as too narrow.", "r²SCAN+U can choose the wrong magnetic order, or give one to a crystal that really has none.", "With a U, an order of the d orbitals can distort a crystal far more than it really does."], "caution": "Some of these results are doubtful; see the notes after them.", "structure": {"cell": {"a": 4.809, "b": 8.278, "c": 4.603, "beta": 90.14}, "sites": [["Fe", "2a", 0, 0, 0], ["As", "4h", 0, 0.3331, 0.5], ["O", "4i", 0.3658, 0, 0.2795], ["O", "8j", 0.1831, 0.1822, 0.7195]], "relaxed_in": "r²SCAN+U (U = 2.5 eV on Fe)", "starting_structure": "a calculated one, made by putting other elements into a structure from the Materials Project or the Crystallography Open Database and relaxing it with the learned potential PET-OMat"}, "values": {"conductivity_W_per_m_K": 8.0, "conductivity_by_axis_W_per_m_K": {"a": 9.9, "b": 9.6, "c": 4.5}, "isotopically_pure_conductivity_W_per_m_K": 8.0, "conductivity_in_100_nm_grains_W_per_m_K": 6.3, "conductivity_by_axis_within_one_100_nm_grain_W_per_m_K": {"a": 7.9, "b": 7.5, "c": 3.4}, "frequency_below_which_heat_is_carried_in_100_nm_grains_cm-1": {"50%": 121, "90%": 411}, "percent_of_heat_by_the_lowest_three_branches_in_100_nm_grains": 70, "lattice_thermal_diffusivity_mm2_per_s": 2.2, "isochoric_heat_capacity_MJ_per_m3_K": 3.66, "heat_carriers": {"median_free_path_nm": 17, "median_speed_km_per_s": 3.8, "median_lifetime_ps": 4.2, "percent_of_heat_capacity_that_carries_half_the_heat": 1.5}, "heat_carriers_along_the_best_direction": {"median_speed_km_per_s": 3.1, "median_lifetime_ps": 4.0, "percent_of_heat_capacity_that_carries_half_the_heat": 1.1}, "heat_carriers_along_the_worst_direction": {"median_speed_km_per_s": 2.4, "median_lifetime_ps": 6.3, "percent_of_heat_capacity_that_carries_half_the_heat": 0.49}, "frequency_below_which_heat_is_carried_cm-1": {"50%": 105, "90%": 379}, "percent_of_heat_by_frequency_cm-1": {"0 to 100": 47, "100 to 200": 31, "200 to 300": 9, "300 to 400": 5, "400 to 500": 3, "500 to 600": 2, "over 600": 3}, "percent_of_heat_by_branch": {"1": 18, "2": 28, "3": 30, "4": 0, "5": 1, "6": 0, "7 to 27": 22}, "modes_that_carry_the_most_heat": [{"branch": 3, "at": "q = (1/11, 0, 0)", "equivalent_wavevectors": 2, "frequency_cm-1": 53, "speed_km_per_s": 8.2, "lifetime_ps": 24, "percent_of_heat": 2.5}, {"branch": 3, "at": "q = (0, 1/5, 0)", "equivalent_wavevectors": 2, "frequency_cm-1": 67, "speed_km_per_s": 8.2, "lifetime_ps": 17, "percent_of_heat": 2.4}, {"branch": 3, "at": "q = (1/11, 1/5, 0)", "equivalent_wavevectors": 4, "frequency_cm-1": 82, "speed_km_per_s": 7.9, "lifetime_ps": 11, "percent_of_heat": 2.2}, {"branch": 3, "at": "q = (0, 1/5, 1/11)", "equivalent_wavevectors": 4, "frequency_cm-1": 72, "speed_km_per_s": 7.5, "lifetime_ps": 9.9, "percent_of_heat": 1.8}, {"branch": 3, "at": "q = (0, 0, 1/11)", "equivalent_wavevectors": 2, "frequency_cm-1": 40, "speed_km_per_s": 5.9, "lifetime_ps": 29, "percent_of_heat": 1.7}, {"branch": 3, "at": "q = (1/11, 1/5, 1/11)", "equivalent_wavevectors": 4, "frequency_cm-1": 88, "speed_km_per_s": 7.4, "lifetime_ps": 9.6, "percent_of_heat": 1.5}, {"branch": 2, "at": "q = (0, 1/5, 0)", "equivalent_wavevectors": 2, "frequency_cm-1": 33, "speed_km_per_s": 4.0, "lifetime_ps": 31, "percent_of_heat": 1.1}, {"branch": 3, "at": "q = (1/11, 0, −1/11)", "equivalent_wavevectors": 2, "frequency_cm-1": 60, "speed_km_per_s": 7.0, "lifetime_ps": 15, "percent_of_heat": 1.1}], "heat_capacity_weighted_anharmonic_linewidth_percent_of_frequency": 2.2, "cubic_forces_at_classical_thermal_displacements_percent_of_harmonic": 15, "four_phonon_percent_of_heat_carrying_phonons_scattering": 8, "tunnelling_percent_of_conductivity": 5}, "ground_state": {"method": "r²SCAN+U", "program": "dft", "energy_above_hull_meV_per_atom": 0, "magnetic_order": "antiferromagnetic"}, "notes_on_the_results": {"notes": ["Those differ slightly, which adds to the error of any difference between the runs, and can by itself fail a check.", "The conductivity would be 9% higher without four-phonon scattering, and 1% higher in the relaxation-time approximation.", "Our own correction for the longest sound waves, which phono3py's mesh samples poorly, gives 9% of the conductivity.", "The grains' walls are taken to scatter every phonon. The conductivity in grains includes 0.43 W/(m K) of tunnelling, which was calculated again with the walls' scattering added to the modes' widths. The values by axis within one grain include tunnelling.", "Tunnelling isn't calculated again for the mean values without four-phonon scattering and with one isotope of each element, but is held at 0.43 W/(m K).", "By the fitted force constants, the lowest optical mode at Γ is 189 cm⁻¹, moving the atoms mostly along a, with 81% of its kinetic energy on Fe and 12% on As; and the lowest mode of the waves that double the cell, at q = (0, 0, 1/2), is 80 cm⁻¹, moving the atoms mostly along b, with 62% of its kinetic energy on As and 38% on O (26% on O2 and 12% on O1). A mode can be low because its atoms are heavy, so these shares needn't show which atom is held most loosely.", "A separate calculation of its harmonic spectrum, by frozen waves, found no imaginary mode at its own wavevectors.", "The remaining notes are on the crystal's structure and ground state.", "The crystal's structure is within 0.1 Å of space group P-31m.", "The crystal's relaxation began in space group P-31m with 9 atoms in the primitive cell, and didn't keep that symmetry.", "Learned potentials relaxed some other structures of this formula and put them higher, and DFT didn't calculate them, so one may still be lower."]}, "run_times": {"this_property": ["Drawing of randomly displaced supercells: 3 s on 4 vCPUs (AMD EPYC).", "r²SCAN+U single point, 74 runs (spin-polarised): from 41 s (54 atoms, 2×2×2 k-mesh) to 15 min (90 atoms, 30 k-points) on 16 vCPUs (AMD EPYC), summing to 3.4 h.", "r²SCAN+U single point (72 atoms, 2×2×2 k-mesh, spin-polarised): 94 s on 32 vCPUs (AMD EPYC).", "r²SCAN+U single point, with its SCF unconverged, 5 runs (90 atoms, spin-polarised): from 12 min to 16 min (both of those: 8 k-points) on 16 vCPUs (AMD EPYC), summing to 68 min.", "r²SCAN+U single point, 5 runs (90 atoms, spin-polarised): from 15 min (8 k-points) to 26 min (2×2×2 k-mesh) on 32 vCPUs (AMD EPYC), summing to 94 min.", "r²SCAN+U single point, 2 runs (72 atoms, 8 k-points, spin-polarised): 6.9 to 26 min each on 16 vCPUs (AMD EPYC).", "PBEsol+U single point, 4 runs (18 atoms, spin-polarised): from 8 s (32 k-points, light settings) to 15 s (60 k-points) on 4 vCPUs (AMD EPYC), summing to 44 s.", "PBEsol+U search for the lowest filling of the orbitals, 2 runs (18 atoms, 18 k-points, spin-polarised, light settings): 6 to 20 s each on 4 vCPUs (AMD EPYC).", "PBEsol+U relaxation, 2 runs (18 atoms, spin-polarised): 14 s (192 k-points, 2 steps) and 16 s (60 k-points, 7 steps) on 16 vCPUs (AMD EPYC).", "PBEsol+U single point with band energies, 2 runs (18 atoms, 192 k-points, spin-polarised): 11 s (bands at 10 k-points) and 17 s (bands at 120 k-points) on 16 vCPUs (AMD EPYC).", "PBEsol+U DFPT permittivity and Born charges with their ground state (18 atoms, 108 k-points, further k-points of its own for the field's response, spin-polarised): 74 s on 16 vCPUs (AMD EPYC).", "phono3py and FourPhonon, phonon Boltzmann transport with three-phonon scattering and randomly sampled four-phonon processes, after a fit of force constants to given forces (9 atoms, 1,210 three-phonon q-points): 7.4 min on 16 vCPUs (AMD EPYC).", "Together these used 135 vCPU-hours."]}}